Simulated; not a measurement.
{"step": "IrH(CO)4* → Ir(CO)4* + H*", "face": "Ir(111)", "about": "Part of a network of reactions for the thermal atomic layer deposition of Ir on itself. The slab was cut from the crystal at rev-vdW-DF2's lattice (a = 3.859 Å), and is 11.1 Å thick, with its lowest 67% of atoms held. In rev-vdW-DF2's tests of this slab with Cl, CO and an adatom, a finer k-mesh than the energies' moved an energy of adsorption by up to 0.02 eV (1.0%), a wider cell (where the site was the same) by 0.05 eV (2.3%), and more held layers by 0.06 eV (2.9%), where the percentages are of those energies' mean size.", "method": "Plane-wave PAW DFT in our DFT code. rev-vdW-DF2 made the structures and vibrations, from starts that learned potentials proposed, and r²SCAN+rVV10, optB88-vdW and RPBE are single points on those structures. optB88-vdW is close kin to rev-vdW-DF2, so their agreement shows little, and RPBE has no dispersion, so it binds large fragments too weakly. A star marks what is adsorbed. Each fragment is alone in its cell on a clean face, where a film that grows is crowded and rough. Energies are electronic, with no zero-point energy unless they say so. The slab is Ir96, with its lowest 64 atoms held, in a cell of 1.03 nm² by 30 Å, with a dipole correction. Its k-mesh is 2×2 shifted for structures and 3×3 shifted for energies, which are extrapolated from a Gaussian smearing of 0.2 eV. Each energy had a search for lower electronic states. rev-vdW-DF2's also tested for a magnet, and the other methods have spin only where it found one. Wavenumbers are with the slab held still, so by the reduced mass the stretch of a bond to one of its atoms is too low, by up to about half where that atom is much the lighter. Reactants and products are each at their lowest found, and apart, from runs that aren't among those timed here. For a metal complex that any cycle doses, a whole silane, H2, O2, O3 and N2O, that is only among the forms in which it lands from the gas. Free molecules and solids were relaxed in rev-vdW-DF2 too, in cells and meshes of their own, and each method has one cutoff for them and the slab. Atoms count as bonded within 1.22 times the sum of their covalent radii plus 0.1 Å, and hollows of different stacking aren't told apart.", "search": "The learned potential PET-MAD began 18 scans and 40 guesses with the bonds half made, and refined the lowest, which it also tried at 24 other places. Another learned potential climbed from 32 copies of the lowest tops. DFT tried 1 of the lowest paths, and a lower one may exist. Moves between sites and conformers are taken to be faster than the step. One calculator jumped between all these structures, which is the likely cause of any warning on its trajectory's energy.", "known_errors": ["Against 15 barriers of small molecules on Ru, Rh, Ir and NiAl, derived from measurements (three are those of functionals that match molecular beams, one of them RPBE), the mean absolute error was 0.41 eV (46% of the mean size) in rev-vdW-DF2, 0.50 (55%) in r²SCAN+rVV10, 0.35 (39%) in optB88-vdW and 0.16 (18%) in RPBE. On average rev-vdW-DF2 put the 7 from the gas 0.56 eV (77%) too low, the 5 splittings on the surface 0.29 eV (31%) too low and the 3 recombinations 0.28 eV (22%) too high. In rev-vdW-DF2, 29 differences between them of over 0.2 eV (0.87 on average) were 58% off, and 86% had the right sign. So rev-vdW-DF2 missed our pass mark (0.2 eV and 25%, with differences under 50% off and 85% right in sign). RPBE met it. Trends between faces are barely tested. No measured case had a halogen, a precursor or a large ligand, or was on Mo or a silicide.", "In all 26 whole reactions that were checked against tabulated enthalpies (of metal halides, carbonyls and RuO₄), all four methods put the way from the gaseous precursor to the film too far uphill, by a mean 1.6 to 1.9 eV a molecule (47% to 57% of the mean size). Their spread doesn't show this error, and how it's shared among the steps is unknown.", "A random 162 steps were searched again on PET-MAD alone, about three times as hard and from another seed. In rev-vdW-DF2 its top was over 0.1 eV lower (about 14% of a typical barrier) in 24, and that much higher in 11. Only 10 of the lower ones were converged saddles that lead to the products, and those were at most 0.5 eV lower.", "As a test of the program alone, VASP made r²SCAN+rVV10 single points on the same structures for 1099 steps of smaller fragments without spin. Its barriers differed from our DFT code's by a mean 0.004 eV (0.6% of their mean size), and by at most 0.03."], "outcome": "On the lowest proposed path DFT couldn't converge this step's saddle, so the barrier is only an estimate, which may be too high or too low. The top is no stationary point: DFT relaxed it with its reacting coordinates held where PET-MAD's path was highest, and with springs on any other bond within the adsorbate that was about to part. ", "in_rev-vdW-DF2": {"apart": {"Ir(CO)4*": "Ir to 3 Ir; C to 1 Ir (×2); C to 3 Ir", "H*": "H to 1 Ir"}, "at_the_top": {"bonds_to_the_slab_Å": {"Ir1–Ir(s)": [2.73, 2.75, 2.77], "C2–Ir(s)": [1.96], "C6–Ir(s)": [1.89], "H10–Ir(s)": [1.61]}, "own_bonds_Å": {"Ir1–C2": 2.13, "C2–O3": 1.18, "Ir1–C4": 1.89, "C4–O5": 1.15, "Ir1–C6": 2.37, "C6–O7": 1.17, "Ir1–C8": 1.88, "C8–O9": 1.15}, "bader_charge_e": -0.15, "bader_charges_e": {"Ir1": 0.51, "C2": 0.83, "O3": -1.08, "C4": 1.02, "O5": -1.07, "C6": 0.87, "O7": -1.08, "C8": 0.98, "O9": -1.08}, "work_function_eV": {"clean": 5.75, "with_it": 5.67}, "d_band_centre_of_the_bonded_atoms_when_clean_eV": -2.13, "largest_move_of_a_slab_atom_Å": 0.27, "wavenumbers_cm-1": "160i 39i 29 50 58 62 67 80 98 129 138 213 244 272 368 382 405 424 435 445 462 478 503 536 549 1788 1869 2003 2004 2062", "structure_Å": "Ir1 0.00 0.00 2.41; C2 2.00 0.61 2.02; O3 2.89 0.73 2.79; C4 -0.03 1.37 3.70; O5 -0.04 2.23 4.46; C6 -2.19 0.82 2.02; O7 -2.91 0.96 2.94; C8 0.03 -1.31 3.75; O9 0.06 -2.11 4.58; H10 -0.43 -2.36 1.54; Ir(s) 1.37 0.84 0.18; Ir(s) -1.52 0.85 0.25; Ir(s) -0.08 -1.57 0.17"}}, "notes": ["IrH(CO)4* has no energy, as it relaxed to IrH(CO)2* + 2 CO*."], "doubts": ["Some of these results are doubtful; see the notes after them."], "notes_on_the_results": {"doubts": ["Ir(CO)4* has a ligand that touches its Ir only by another atom than the usual C, which is 2.77 Å away.", "On PET-MAD the molecule broke as it landed in 96 of 112 tries, so it probably also has a faster way to split than this one."]}, "run_times": ["a search for a fragment's poses with the learned potential PET-MAD (106 atoms): 2,146 s on 16 vCPUs (AMD EPYC).", "a search for a step's saddles with the learned potential PET-MAD (106 atoms): 2,263 s on 16 vCPUs (AMD EPYC).", "rev-vdW-DF2 search for a saddle and its ends in our DFT code, with the learned potential PET-MAD choosing the steps (106 atoms): 2,507 s on 16 vCPUs (AMD EPYC).", "rev-vdW-DF2 relaxation of a slab in our DFT code (96 atoms): 58 s on 16 vCPUs (AMD EPYC).", "rev-vdW-DF2 single point on a slab in our DFT code, with a search for lower electronic states, 3 runs (96 to 106 atoms): 37 to 757 s each on 16 vCPUs (AMD EPYC).", "r²SCAN+rVV10 single point on a slab in our DFT code, with a search for lower electronic states, 2 runs (96 to 106 atoms): 276 to 332 s each on 16 vCPUs (AMD EPYC).", "optB88-vdW single point on a slab in our DFT code, with a search for lower electronic states, 2 runs (96 to 106 atoms): 70 to 143 s each on 16 vCPUs (AMD EPYC).", "RPBE single point on a slab in our DFT code, with a search for lower electronic states, 2 runs (96 to 106 atoms): 52 to 100 s each on 16 vCPUs (AMD EPYC).", "searches for saddles and their ends with a learned potential, and not DFT (106 atoms): 34 s on one shared H100.", "rev-vdW-DF2 force constants of an adsorbate by finite differences in our DFT code, 2 runs (106 atoms): 1,077 to 1,301 s each on 16 vCPUs (AMD EPYC)."]}